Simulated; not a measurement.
{"formula": "SrLa2WO7", "space_group": "P2_1/c", "property": "Seebeck coefficient against doping and temperature", "of": {"carriers": "holes"}, "method": {"name": "Boltzmann equation at a constant relaxation time, on HSE06's bands with spin–orbit coupling, as our own script fitted them to its levels and r²SCAN's", "program": "The DFT code and BoltzTraP2 26.3.1", "known_error": "In our only tests with gaps over 1 eV in r²SCAN, on three oxides and TiCoSb, whose gaps reach 2.2 eV, it fell short of all 14 measured coefficients, typically by a third. Our checks add no k-points between the lines that a note describes, so a value can occasionally be off by several times what they show, above all where many bands cross near an edge, as in a supercell."}, "notes": ["Each mass is that of one parabolic band with as many holes and the same conductivity or Seebeck coefficient.", "The values without an axis are for grains of all orientations side by side. In so low a symmetry the axes are the conductivity's principal ones, which are found anew at each doping and temperature.", "While one sign of carrier conducts, the coefficient depends on how the relaxation time changes with energy, and not on its length. The second set of values has scattering in proportion to the density of states, which in doped crystals missed measurements by more, nearly always falling short, and sometimes had the wrong sign.", "Doping only moves the Fermi level in the static crystal's bands, which is crude at 10²¹ per cm³. Phonon drag and polarons are left out, and whether the crystal can be so doped or so heated isn't calculated.", "The remaining notes are on the crystal's structure and ground state.", "In a wide-gap oxide of Ti, V, Nb, Ta, Mo or W, the gap in r²SCAN is typically 0 to 15% below the measured edge of absorption, by our tests."], "caution": "Some of these results are doubtful; see the notes after them.", "values": {"net_doping_per_cm3": [1e+18, 1e+19, 1e+20, 1e+21], "seebeck_coefficient_microvolt_per_K": {"300 K": [735, 537, 340, 154], "600 K": [796, 597, 399, 201], "900 K": [824, 626, 427, 228]}, "seebeck_coefficient_with_scattering_by_density_of_states_microvolt_per_K": {"300 K": [685, 487, 292, 128], "600 K": [783, 585, 387, 196], "900 K": [817, 618, 420, 222]}, "seebeck_coefficient_by_axis_microvolt_per_K": {"best conducting": {"300 K": [710, 512, 315, 180], "600 K": [805, 607, 408, 205], "900 K": [823, 625, 426, 224]}, "second": {"300 K": [769, 571, 374, 132], "600 K": [790, 592, 394, 201], "900 K": [826, 628, 429, 232]}, "third": {"300 K": [731, 533, 335, 141], "600 K": [782, 584, 385, 184], "900 K": [821, 623, 424, 228]}}, "conductivity_over_relaxation_time_1e18_per_ohm_m_s": {"300 K": [0.0039, 0.039, 0.38, 3.2], "600 K": [0.0026, 0.026, 0.26, 2.4], "900 K": [0.002, 0.02, 0.2, 1.9]}, "conductivity_over_relaxation_time_by_axis_1e18_per_ohm_m_s": {"best conducting": {"300 K": [0.0057, 0.056, 0.54, 4.1], "600 K": [0.0034, 0.034, 0.34, 3.2], "900 K": [0.0027, 0.027, 0.27, 2.5]}, "second": {"300 K": [0.0043, 0.043, 0.43, 4.1], "600 K": [0.0033, 0.033, 0.32, 2.9], "900 K": [0.0025, 0.025, 0.25, 2.4]}, "third": {"300 K": [0.0018, 0.018, 0.17, 1.4], "600 K": [0.0011, 0.011, 0.11, 0.93], "900 K": [0.00079, 0.0079, 0.078, 0.72]}}, "fermi_level_below_the_valence_band_top_eV": {"300 K": [-0.17, -0.11, -0.05, 0.02], "600 K": [-0.39, -0.27, -0.15, -0.02], "900 K": [-0.62, -0.44, -0.26, -0.07]}, "conductivity_mass_in_electron_masses": {"300 K": [7.2, 7.2, 7.4, 8.8], "600 K": [11, 11, 11, 12], "900 K": [14, 14, 14, 15]}, "seebeck_mass_in_electron_masses": {"300 K": [6.5, 6.5, 6.5, 6.4], "600 K": [5.2, 5.2, 5.2, 4.8], "900 K": [4.3, 4.3, 4.3, 4.1]}, "highest_power_factor_over_relaxation_time_1e10_W_per_m_K2_s": {"300 K": 7.8, "600 K": 9.5, "900 K": 9.7}, "doping_at_that_power_factor_per_cm3": {"300 K": 7e+20, "600 K": 1e+21, "900 K": 1e+21}, "seebeck_coefficient_at_that_power_factor_microvolt_per_K": {"300 K": 178, "600 K": 201, "900 K": 228}, "gap_of_these_bands_eV": 4.45}, "structure": {"cell": {"a": 8.849, "b": 5.786, "c": 12.675, "beta": 105.13}, "sites": [["Sr", "4e", 0.011, 0.0142, 0.365], ["La", "4e", 0.2991, 0.515, 0.4173], ["La", "4e", 0.4297, 0.014, 0.6306], ["W", "4e", 0.212, 0.0382, 0.1646], ["O", "4e", 0.0009, 0.5538, 0.3353], ["O", "4e", 0.1809, 0.2441, 0.0359], ["O", "4e", 0.1941, 0.7266, 0.5748], ["O", "4e", 0.2412, 0.1584, 0.7412], ["O", "4e", 0.259, 0.6139, 0.8022], ["O", "4e", 0.4359, 0.0533, 0.178], ["O", "4e", 0.4951, 0.2411, 0.4896]], "relaxed_in": "r²SCAN", "starting_structure": "a calculated one from the Materials Project"}, "ground_state": {"method": "r²SCAN", "program": "dft", "energy_above_hull_meV_per_atom": 0, "magnetic_order": "none"}, "notes_on_the_results": {"notes": ["The holes are so heavy that they may hop rather than move in bands, which the calculation assumes.", "The bands are r²SCAN's, corrected by a fit to HSE06's own levels at 34 k-points. Near the edges the fit misses a point that is left out of it by about 2 meV, on average.", "The bands have a gap of 4.45 eV. HSE06 places f bands only roughly, so these results would be unreliable if the narrow f bands of La lay near a band edge, which this calculation doesn't tell.", "The sums count the calculated bands' states within 1.2 eV of the band edges, with BoltzTraP2's limit on the Fermi function's argument (fd._FD_XMAX) set to 60. For the second set, our script finds the mean squared velocity at each energy in bins of 0.005 meV, on up to eight randomly shifted k-meshes.", "BoltzTraP2 interpolated the bands from 958 k-points that symmetry leaves distinct, and misses further points near the edges by about 1 meV. The crystal's lattice planes lie up to 12.2 Å apart, so each k-point near a band edge was put on a line of 16 across the zone, at right angles to those planes. As a check, the sums were repeated with lines of half as many, and with a Fourier series that is smoother from one line to the next, each time with other random shifts. That changes the given tables of Seebeck coefficients and conductivities by 2% or less, with a coefficient's size taken as at least 86 μV/K and at most 500.", "The highest power factor is sought among the dopings of 10¹⁷ to 10²¹ per cm³ that give the coefficient the carriers' own sign, and leave the Fermi level within 0.5 eV of the gap. At 600 and 900 K it is still rising at one of those limits."]}, "run_times": {"this_property": ["r²SCAN+SOC single point with band energies, 5 runs (44 atoms, 18 k-points): from 1.9 min (bands at 4 k-points) to 3.4 min (bands at 38 k-points) on 16 vCPUs (Intel Xeon), summing to 14 min.", "Gaussian-process model of a hybrid's correction to the bands, 3 runs: 1 to 2 s each on 4 vCPUs (AMD EPYC), summing to 5 s.", "HSE06+SOC single point with band energies, 5 runs (44 atoms, 9 k-points, bands at 6 k-points, light settings): 15 to 23 min each on 8 vCPUs (Intel Xeon), summing to 95 min.", "r²SCAN+SOC single point with band energies, 20 runs (44 atoms, 18 k-points): from 1.8 min (bands at 43 k-points) to 11 min (bands at 44 k-points) on 16 vCPUs (Intel Xeon), summing to 2.3 h.", "BoltzTraP2, band interpolation and Boltzmann transport, 3 runs (44 atoms): from 25 s (40 bands, 486 irreducible k-points) to 44 s (41 bands, 958 irreducible k-points) on 4 vCPUs (AMD EPYC), summing to 1.7 min.", "Together these used 53 vCPU-hours."]}}